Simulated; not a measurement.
{"formula": "Ra4VN4", "space_group": "P-1", "property": "electric field gradients and quadrupole couplings", "method": {"name": "r²SCAN+rVV10", "program": "dft", "known_error": "In our tests on 74 crystals, 83 quadrupole couplings of various elements lay typically 10% from the measured ones, and within 25% four times in five, though small ones can be far off."}, "notes": ["The gradients are for atoms at rest. Vzz is the tensor's principal value of largest size. A coupling is the size of eQVzz/h, for the isotope's tabulated quadrupole moment Q (Stone, IAEA, INDC(NDS)-0833, 2021). A site's number counts its element's sites in the structure's order.", "The values leave out spin–orbit coupling.", "The remaining notes are on the crystal's structure and ground state.", "Nearly all the compounds of Ra from which the hull is built are copies of like elements' compounds, so a missing competing phase is likelier than usual."], "caution": "Some of these results are doubtful; see the notes after them.", "structure": {"cell": {"a": 6.84, "b": 7.364, "c": 10.1, "alpha": 113.05, "beta": 90.11, "gamma": 109.54}, "sites": [["Ra", "2i", 0.0693, 0.3142, 0.0638], ["Ra", "2i", 0.1744, 0.7933, 0.4722], ["Ra", "2i", 0.3893, 0.4606, 0.6498], ["Ra", "2i", 0.4132, 0.0693, 0.8489], ["V", "2i", 0.1812, 0.099, 0.282], ["N", "2i", 0.0488, 0.1154, 0.7211], ["N", "2i", 0.1417, 0.3511, 0.3536], ["N", "2i", 0.2479, 0.0494, 0.0969], ["N", "2i", 0.4118, 0.1356, 0.3964]], "relaxed_in": "r²SCAN+rVV10", "starting_structure": "a guess, made by putting other elements into another crystal's structure, with its cell estimated from like compounds, by learned potentials and a fit to DFT's volumes"}, "values": {"sites": {"Ra1": {"Vzz_1e21_V_per_m2": -32.7, "asymmetry": 0.68}, "Ra2": {"Vzz_1e21_V_per_m2": -40.8, "asymmetry": 0.97}, "Ra3": {"Vzz_1e21_V_per_m2": 39.4, "asymmetry": 0.64}, "Ra4": {"Vzz_1e21_V_per_m2": 53.4, "asymmetry": 0.59}, "V": {"Vzz_1e21_V_per_m2": -1.52, "asymmetry": 0.38, "Vzz_axis": "towards a neighbouring N", "isotope": "51V", "quadrupole_coupling_size_MHz": 1.91, "highest_NQR_line_MHz": 0.404}, "N1": {"Vzz_1e21_V_per_m2": 2.01, "asymmetry": 0.98, "isotope": "14N", "quadrupole_coupling_size_MHz": 0.996, "highest_NQR_line_MHz": 0.991}, "N2": {"Vzz_1e21_V_per_m2": -2.26, "asymmetry": 0.85, "isotope": "14N", "quadrupole_coupling_size_MHz": 1.12, "highest_NQR_line_MHz": 1.08}, "N3": {"Vzz_1e21_V_per_m2": -1.59, "asymmetry": 0.78, "isotope": "14N", "quadrupole_coupling_size_MHz": 0.788, "highest_NQR_line_MHz": 0.744}, "N4": {"Vzz_1e21_V_per_m2": -1.22, "asymmetry": 0.22, "isotope": "14N", "quadrupole_coupling_size_MHz": 0.602, "highest_NQR_line_MHz": 0.484}}}, "ground_state": {"method": "r²SCAN+rVV10", "program": "dft", "energy_above_hull_meV_per_atom": 36, "magnetic_order": "none"}, "notes_on_the_results": {"notes": ["By Löwdin's projections, V's d orbitals hold 3.53 electrons, and dxy + dx²−y² − (dxz + dyz)/2 − dz² is −0.06, with z along the axis of Vzz. These counts move charge from anions to cations, so they compare only between sites with like neighbours, and to about 0.03 electron. A positive imbalance makes Vzz more positive, but uneven p orbitals, which aren't counted, often outweigh it.", "We haven't compared a gradient at Ra1, Ra2, Ra3 and Ra4 with measurement, so the known error doesn't cover it.", "Where the asymmetry is near 1, Vzz's sign and axis say little.", "The remaining notes are on the crystal's structure and ground state.", "In r²SCAN+rVV10, a gap as narrow as this crystal's is often half the real one, or less."]}, "run_times": {"this_property": ["r²SCAN+rVV10 single point with electric field gradients (18 atoms, 90 k-points): 24 s on 16 vCPUs (Intel Xeon).", "r²SCAN+rVV10 single point (18 atoms, 90 k-points): 75 s on 16 vCPUs (Intel Xeon).", "Together these used 26 vCPU-minutes."]}}